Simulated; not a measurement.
{"formula": "TiCuAl", "space_group": "Imma", "property": "magnetic moments under pressure", "method": {"name": "r²SCAN, from cells of slightly less and more volume with the shape and atoms relaxed, at 0 K", "program": "dft", "known_error": "In our tests of r²SCAN on three strongly magnetic metals, the net moment's fall with pressure was within 12% of the measured one in two of them, but three times too small in YFe₂, and in 29 crystals whose d ln m/d ln V was 1 or more, another meta-GGA found no magnetic order in half, and typically differed by a factor of two in the rest."}, "notes": ["The remaining notes are on the crystal's structure and ground state.", "r²SCAN can give a metal moments that are too large, or that the real one lacks, and can choose the wrong order."], "structure": {"cell": {"a": 4.95, "b": 5.078, "c": 6.908}, "sites": [["Ti", "4e", 0, 0.25, 0.6248], ["Cu", "4c", 0.25, 0.25, 0.25], ["Al", "4a", 0, 0, 0]], "relaxed_in": "r²SCAN", "starting_structure": "a guess, made by putting other elements into another crystal's structure, and relaxing or resizing it with learned potentials"}, "values": {"log_moment_slope_with_log_volume": 0.69, "hydrostatic_bulk_modulus_GPa": 133}, "ground_state": {"method": "r²SCAN", "program": "dft", "energy_above_hull_meV_per_atom": 10, "magnetic_order": "ferromagnetic"}, "notes_on_the_results": {"notes": ["With 2% less and more volume (steps of 0.02 in ln V), and the shape and atoms relaxed, in the same magnetic order, the pressure changes by +2.78 and −2.55 GPa, which is a bulk modulus of 133 GPa. Each 1% of volume changes a by 0.32%, b by 0.35% and c by 0.33%.", "The integral of the spin density's size, which is 0.46 μB per atom, changes by −1.36% when squeezed and by +1.39% when stretched, so d ln m/d ln V is 0.69. The net moment changes by −0.017 and +0.017 μB per formula unit.", "The remaining notes are on the crystal's structure and ground state.", "The crystal lies 10 meV per atom above another structure of this formula, one from our own calculations in space group Cmcm."]}, "run_times": {"this_property": ["r²SCAN relaxation in a fixed cell, 6 runs (6 atoms, 10×10×10 k-mesh, spin-polarised): from 10 s to 17 s (both of those: 3 steps) on 16 vCPUs, summing to 78 s."]}}